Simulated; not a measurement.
{"formula": "Fe2(TeO3)3", "space_group": "Pnma", "property": "band gap", "method": {"name": "HSE06, without phonons or spin–orbit coupling, but for the values that name the coupling", "program": "dft", "known_error": "In our tests on 44 magnetic insulators of 3d metals, HSE06 missed the measured gap, mostly an edge of absorption, by 0.7 eV on average, and was usually too wide."}, "notes": ["Excitations within a partly filled d shell can absorb light far below this gap.", "That is with the moments along c, and is only an estimate, since a magnet's band edges may be other states in the two methods.", "Coordinates of k are in the reciprocal axes of the conventional cell.", "The remaining notes are on the crystal's structure and ground state.", "r²SCAN+U can choose the wrong magnetic order, or give one to a crystal that really has none."], "structure": {"cell": {"a": 9.577, "b": 7.555, "c": 11.127}, "sites": [["Fe", "8d", 0.2261, 0.0556, 0.0579], ["Te", "4c", 0.0375, 0.25, 0.4893], ["Te", "4c", 0.0348, 0.25, 0.8372], ["Te", "4c", 0.3891, 0.25, 0.3209], ["O", "4c", 0.08, 0.25, 0.0069], ["O", "4c", 0.2587, 0.25, 0.1888], ["O", "4c", 0.3488, 0.25, 0.9622], ["O", "8d", 0.0933, 0.5647, 0.1568], ["O", "8d", 0.0972, 0.0661, 0.5934], ["O", "8d", 0.1983, 0.5645, 0.9031]], "relaxed_in": "r²SCAN+U (U = 2.5 eV on Fe)", "starting_structure": "a calculated one from the Materials Project"}, "values": {"band_gap_eV": 3.16, "gap_type": "indirect", "valence_top_at": "zone-boundary point k = (0, 0.5, 0.5)", "conduction_bottom_at": "zone-boundary point k = (0, 0, 0.5)", "least_direct_gap_eV": 3.32, "least_direct_gap_at": "zone-boundary point k = (0, 0, 0.5)", "band_gap_with_spin_orbit_eV": 3.15, "sizes_of_the_largest_moments_within_atomic_spheres_μB": {"Fe": 3.97, "O": 0.12}}, "measured": ["Measured on Fe2Te3O9 (phase not stated): ordered moment 4.6 μB (for Fe, helical structure, plane normal along c, neutron diffraction)."], "ground_state": {"method": "r²SCAN+U", "program": "dft", "energy_above_hull_meV_per_atom": 5, "band_gap_eV": 2.32, "band_gap_with_spin_orbit_eV": 2.31, "magnetic_order": "antiferromagnetic"}, "notes_on_the_results": {"notes": ["The gap with spin–orbit coupling is HSE06's, less the 0.01 eV that the coupling takes from the gap in r²SCAN+U on this structure."]}, "run_times": {"this_property": ["HSE06 single point with band energies (56 atoms, 8 k-points, bands at 5 k-points, spin-polarised): 2.7 min on 32 vCPUs (AMD EPYC)."]}}